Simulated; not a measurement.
{"formula": "GeSbS", "space_group": "Pnna", "property": "Mössbauer parameters", "of": {"nucleus": "121Sb"}, "method": {"name": "r²SCAN+rVV10", "program": "dft", "known_error": "In our tests its isomer shifts missed 16 measured ones by 0.5 mm/s on average, and its quadrupole couplings missed 83 measured ones of various elements, three of them Sb's, by 10% in the median."}, "notes": ["The parameters are for atoms at rest. Velocities are for the γ ray of 37.13 keV. The coupling is eQVzz, for the ground level's tabulated quadrupole moment Q of −543 mb (Stone, IAEA, INDC(NDS)-0833, 2021).", "The isomer shift is against InSb, from the density at the nucleus by a straight line that is fitted to the measured shifts of 16 sites. In our tests that line put InSb itself at +0.47 mm/s, and not at zero. How well it ranks similar crystals hasn't been tested.", "Spin–orbit coupling is left out, which can move the gradients at and beside Sb. In our tests it moved some heavy elements' by next to nothing, and Bi's in Bi₂Se₃ by over half.", "The remaining notes are on the crystal's structure and ground state.", "The gap in r²SCAN+rVV10 is typically 20 to 30% too narrow, by our tests."], "values": {"sites": {"Sb": {"isomer_shift_mm_per_s": -2.4, "quadrupole_coupling_mm_per_s": 8.48, "Vzz_1e21_V_per_m2": -19.3, "asymmetry": 0.24, "Vzz_axis": "at 61° to its shortest bond (to Ge)"}}}, "structure": {"cell": {"a": 5.291, "b": 10.404, "c": 12.58}, "sites": [["Ge", "4c", 0.25, 0, 0.2489], ["Ge", "4d", 0.6685, 0.25, 0.25], ["Sb", "8e", 0.0779, 0.6053, 0.8856], ["S", "8e", 0.077, 0.6405, 0.3646]], "relaxed_in": "r²SCAN+rVV10", "starting_structure": "a guess, made by putting other elements into a known structure and scaling its cell"}, "ground_state": {"method": "r²SCAN+rVV10", "program": "dft", "energy_above_hull_meV_per_atom": 15, "magnetic_order": "none"}, "notes_on_the_results": {"notes": ["By Löwdin's projections, Sb's valence shell holds 1.73 s and 3.15 p electrons, of which the p orbital along the axis of Vzz holds 1.23 electrons, and the two across it 0.96 each on average. These counts move charge from anions to cations, so they compare only between sites with like neighbours, and to about 0.03 electron. In our tests such counts followed large changes of a gradient, but not always those of about 10%. In a few test crystals an s electron was worth about −19 mm/s of shift, and a p electron +1."]}, "run_times": {"this_property": ["r²SCAN+rVV10 single point with electric field gradients (24 atoms, 60 k-points): 17 s on 16 vCPUs (AMD EPYC).", "r²SCAN+rVV10 single point (24 atoms, 60 k-points): 30 s on 16 vCPUs (AMD EPYC).", "Together these used 13 vCPU-minutes."]}}